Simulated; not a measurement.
{"material": "amorphous Zn₇₈W₁₅In₇ oxide", "family": "amorphous oxide semiconductors", "design": {"base": "Zn", "second": "In", "second_percent": 7, "third": "W", "third_percent": 15, "fourth": null, "fourth_percent": 0}, "nominal_atomic_percent": {"In": 3.0, "O": 57.17, "W": 6.42, "Zn": 33.4}, "method": "One cell of this glass, which learned potentials quenched from the melt and DFT then relaxed. One cell's values scatter about the glass's. Springs kept the hot anions from pairing. So fast a quench leaves more disorder than a real glass has, and the composition may really crystallise or unmix. VASP then calculated the cells in r²SCAN+rVV10 at one k-point, without spin. A cell counts as relaxed if no force is over 0.15 eV/Å. A learned potential proposes how the ions follow a strain or a field, and directions in which it slides are pinned. That can leave one cell's modulus a fifth too high. The moduli are Voigt's averages, an upper bound. Neighbours are counted within 1.32 times the cation's usual distance to its three nearest anions, and their means are over the cations. The mean bond length averages each kind of bond's median. The formation energy is from the elements' crystals and molecules, whose runs had their own cutoff and k-meshes, with no correction. The electrons' responses are plain r²SCAN's. ε∞ is from our DFT code, by perturbation theory on a 3×3×3 mesh, with the cells as VASP had relaxed them. The ions' part of κ is VASP's, with Born charges from a finite field at one k-point. The spectrum is VASP's, of independent electrons on a 3×3×3 mesh, with the empty bands raised by HSE06's shift. Tauc's line is fitted where α is 30,000 to 200,000 per cm, and no gap is given where it ends well below the cells' lowest transitions. The index is at 633 nm, from our DFT code's ε∞, with that spectrum's dispersion.", "check_against_measurements": {"summary": "Against measurements on dense films and bulk glasses of oxides and oxynitrides, this method's mean error, and its root-mean-square error in a change, were: density 1% low and 5% (45 cases); Young's modulus 18% low and 21% (29 cases); index 1% high and 3% (34 cases); dielectric constant κ 3% low and 37% (76 cases); Tauc gap 13% low and 23% (31 cases, and 1 with no value). Over amorphous materials of all sorts, they were 1% high and 2% for 50 bond lengths, and 1% high and 13% for 53 coordination numbers. No formation energy or thermal conductivity was compared. Those cases had ε∞ from VASP's finite field at one k-point, so the index and κ with our DFT code's ε∞ haven't been compared with measurements.", "properties": {"density": {"bar": "met", "least_change_taken_as_resolved": "12%"}, "Young's modulus": {"bar": "missed, with an error in a change of 21% (23% among films), against a bar of 11% and 64% for predicting no change", "least_change_taken_as_resolved": "26%"}, "refractive index": {"bar": "missed, with an error in a change of 4.1% among films, against a bar of 3.5% and 19% for predicting no change", "least_change_taken_as_resolved": "7%"}, "dielectric constant κ": {"bar": "missed, with an error in a change of 37% (45% among films), against a bar of 15% and 90% for predicting no change", "least_change_taken_as_resolved": "57%"}, "mean bond length": {"bar": "missed, with an error in a change of 2.7% among films, against a bar of 2% and 22% for predicting no change", "least_change_taken_as_resolved": "4%"}, "mean coordination number": {"bar": "missed, with an error in a change of 13% (15% among films), against a bar of 10% and 69% for predicting no change", "least_change_taken_as_resolved": "17%"}}}, "atoms_in_the_cell": {"In": 4, "O": 57, "W": 6, "Zn": 33}, "density_g_per_cm3": 6.237, "youngs_modulus_gpa": 89.317, "mean_coordination": 4.442, "mean_bond_length_angstrom": 1.98, "formation_energy_ev_per_atom": -1.748, "static_dielectric_constant": 15.924, "refractive_index": 2.119, "bulk_modulus_gpa": 71.869, "shear_modulus_gpa": 34.542, "electronic_dielectric_constant": 4.268, "hse06_gap_between_levels_at_gamma_ev": 3.212, "failures": [], "structure_from_the_learned_potential": {"cubic_cell_side_angstrom": 10.872, "positions_angstrom": {"In": [[3.562, 4.747, 6.245], [0.547, 4.945, 9.926], [9.362, 1.617, 7.301], [1.499, 7.398, 7.872]], "O": [[6.058, 8.96, 6.367], [7.719, 6.496, 0.185], [1.379, 10.859, 3.92], [8.841, 5.272, 2.346], [1.954, 0.581, 7.538], [10.638, 3.215, 7.586], [5.341, 1.282, 6.87], [1.55, 0.869, 0.683], [10.05, 3.417, 10.509], [10.601, 6.099, 8.278], [4.785, 3.587, 4.892], [7.691, 2.44, 8.229], [8.123, 7.934, 2.72], [2.748, 5.335, 3.858], [9.8, 1.986, 2.632], [10.264, 9.502, 1.377], [5.978, 7.844, 9.437], [4.538, 0.878, 3.826], [3.408, 9.818, 5.813], [2.33, 2.992, 5.962], [7.616, 1.521, 4.925], [3.595, 7.835, 7.426], [1.884, 3.242, 9.501], [4.753, 4.425, 8.012], [2.652, 9.272, 2.185], [10.697, 4.736, 4.843], [7.535, 4.734, 5.346], [0.509, 9.099, 6.913], [8.908, 7.426, 5.996], [10.316, 0.67, 9.146], [9.465, 10.086, 4.243], [3.651, 3.701, 1.294], [7.353, 9.919, 10.753], [1.794, 5.942, 6.362], [5.758, 7.954, 1.363], [1.837, 2.941, 3.185], [4.995, 10.689, 0.799], [7.654, 0.273, 2.62], [5.118, 5.122, 10.676], [1.418, 8.695, 9.599], [0.807, 4.695, 1.521], [6.087, 5.468, 2.542], [5.24, 2.399, 10.126], [7.469, 3.691, 0.253], [4.367, 8.268, 4.067], [5.884, 2.648, 2.13], [3.823, 8.86, 10.6], [9.371, 8.612, 9.148], [10.191, 1.589, 5.259], [2.923, 6.358, 1.436], [4.969, 6.346, 5.709], [5.264, 10.403, 8.797], [8.44, 10.571, 7.393], [10.518, 6.616, 0.067], [7.772, 5.494, 8.537], [2.354, 5.967, 9.399], [0.157, 7.478, 3.448]], "W": [[5.696, 3.494, 0.554], [7.073, 6.774, 1.774], [8.94, 0.889, 3.899], [5.561, 9.394, 10.256], [4.538, 8.18, 5.922], [2.47, 4.694, 2.188]], "Zn": [[10.413, 6.401, 1.931], [9.324, 8.105, 4.308], [3.369, 10.203, 3.802], [3.803, 0.228, 7.325], [0.766, 9.303, 2.714], [0.517, 1.897, 10.307], [8.711, 10.416, 9.429], [5.755, 0.715, 2.271], [3.489, 4.358, 9.53], [1.352, 10.429, 5.799], [6.579, 10.687, 7.206], [10.693, 8.575, 10.666], [9.012, 6.753, 9.468], [3.351, 2.381, 4.254], [2.645, 7.402, 10.591], [0.847, 10.268, 8.629], [3.019, 10.539, 0.714], [9.221, 3.599, 1.386], [5.906, 5.065, 4.432], [1.108, 6.278, 4.587], [8.407, 9.725, 1.531], [3.954, 7.834, 2.234], [1.601, 2.486, 7.714], [7.98, 5.952, 6.71], [10.818, 4.948, 6.784], [0.663, 2.973, 4.876], [9.435, 8.819, 7.179], [1.031, 1.3, 2.445], [5.821, 2.764, 8.081], [5.94, 5.927, 9.083], [5.751, 1.916, 5.075], [8.477, 3.758, 9.33], [8.939, 4.827, 4.176]]}}, "structure_relaxed_by_dft": {"cubic_cell_side_angstrom": 10.723, "positions_angstrom": {"In": [[3.572, 4.741, 6.058], [0.514, 5.094, 9.894], [9.153, 1.697, 7.118], [1.711, 7.5, 7.916]], "O": [[6.154, 8.89, 6.095], [8.055, 6.424, 0.129], [1.446, 10.596, 3.773], [8.776, 5.184, 2.338], [1.821, 0.686, 7.323], [10.452, 3.313, 7.218], [5.181, 1.278, 6.748], [1.497, 0.97, 0.639], [9.878, 3.551, 10.327], [10.419, 6.255, 8.326], [4.687, 3.455, 4.71], [7.523, 2.4, 8.163], [8.071, 7.746, 2.723], [2.731, 5.221, 3.965], [9.589, 1.924, 2.614], [10.062, 9.645, 1.39], [6.368, 7.777, 9.154], [4.442, 0.719, 3.784], [3.408, 9.511, 5.82], [2.355, 3.0, 5.947], [7.612, 1.506, 5.003], [3.909, 7.535, 7.403], [1.811, 3.367, 9.402], [4.643, 4.427, 7.858], [2.495, 8.831, 1.815], [10.616, 4.823, 4.814], [7.386, 4.398, 5.178], [0.513, 9.005, 6.829], [8.717, 7.187, 6.033], [10.078, 0.871, 8.996], [9.367, 9.857, 4.292], [3.707, 3.466, 1.45], [7.16, 9.93, 10.633], [1.855, 6.013, 6.411], [5.91, 7.737, 1.248], [1.759, 2.83, 3.273], [4.687, 10.315, 0.719], [7.422, 0.117, 2.741], [5.043, 5.024, 10.49], [1.598, 9.025, 9.6], [0.839, 4.552, 1.553], [6.076, 5.206, 2.254], [5.167, 2.309, 10.011], [7.368, 3.678, 0.254], [4.216, 8.075, 3.946], [5.995, 2.45, 2.112], [4.007, 8.131, 10.311], [9.287, 8.684, 9.079], [10.219, 1.358, 5.217], [3.054, 6.048, 1.559], [5.244, 6.227, 5.516], [5.016, 10.136, 8.601], [8.295, 10.46, 7.273], [0.276, 6.87, 0.392], [7.519, 5.434, 8.272], [2.318, 6.099, 9.402], [0.176, 7.426, 3.523]], "W": [[5.595, 3.406, 0.605], [7.217, 6.521, 1.66], [8.762, 0.762, 3.84], [5.46, 9.123, 10.04], [4.626, 8.045, 5.816], [2.478, 4.469, 2.314]], "Zn": [[10.421, 6.228, 2.059], [9.166, 7.895, 4.359], [3.281, 9.867, 3.742], [3.643, 0.191, 7.212], [0.714, 9.102, 2.629], [0.464, 2.021, 10.176], [8.485, 10.47, 9.32], [5.493, 0.585, 2.117], [3.404, 4.483, 9.421], [0.943, 10.536, 5.647], [6.436, 10.58, 7.114], [10.539, 8.672, 10.539], [8.559, 6.927, 8.972], [3.229, 2.142, 4.358], [2.243, 7.384, 0.207], [0.693, 10.294, 8.459], [2.696, 10.238, 0.424], [9.043, 3.457, 1.358], [5.857, 4.796, 4.101], [1.224, 6.354, 4.653], [8.19, 9.506, 1.496], [4.102, 7.644, 2.072], [1.549, 2.595, 7.66], [7.346, 5.858, 6.397], [10.518, 5.21, 6.756], [0.589, 3.02, 5.044], [9.285, 8.738, 7.061], [0.955, 1.257, 2.41], [5.655, 2.738, 7.989], [5.685, 5.95, 8.85], [5.717, 1.837, 4.935], [8.279, 3.833, 9.169], [8.883, 4.665, 4.184]]}}, "run_times": ["melt and quench on the learned potential PET-MAD-S 1.6, 6 runs (100 to 102 atoms): 8,297 to 13,241 s each on 4 vCPUs (AMD EPYC).", "r²SCAN response to a field in our DFT code, 4 runs (100 to 102 atoms): 30 to 32 s each on one H100."]}